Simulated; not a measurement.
{"property": "how strain changes a point defect's energies", "host": "L1₂ Al3Sc", "formula": "Al3Sc", "defect": "Ga on a site of Sc", "symbol": "Ga_Sc", "method": "Plane-wave PAW DFT in our DFT code, in a supercell of 108 sites with 6×6×6 k-points, Methfessel–Paxton smearing of 0.2 eV and the defect's own symmetry, at 0 K and without vibrations, dispersion or spin–orbit coupling. It started on that site and was rattled and relaxed, and no other site was searched. PBEsol relaxed the atoms to 0.005 eV/Å without strain, and to 0.01 at each strain of the series. r²SCAN and RPBE each moved the atoms again, without strain. Each method has its own lattice and elastic constants, and its cutoff's middle is 390 eV in PBEsol, 450 eV in r²SCAN and 390 eV in RPBE. Each relaxed cell was searched for lower electronic states of that symmetry. A strained one starts from the unstrained structure and magnetic order, so another form may come lower under strain. Dipoles come from the stress less the perfect supercell's, averaged over the defect's own symmetry.", "known_error": "On about 4×4×4 k-points the main method (PBEsol, or RPBE in Fe, Co and Ni) missed 63 measured volumes of solutes and vacancies in elemental metals by just over 25% of their mean size on average, with every clear sign right, which narrowly fails a mark that was set beforehand. It was worst in iron and for both vacancies that were checked, whose contractions came out about twice the measured ones. No compound was checked. The series' departures from straight lines depend on the k-mesh, and are unsure.", "definitions": "Strain and stress are positive in tension. The conventional cell's a lies along x and its b in the plane of x and y, and tensors are listed as xx, yy, zz, yz, xz and xy. The elastic dipole is minus the formation energy's slope in the strain, with the atoms' chemical potentials fixed. The relaxation volume is that energy's slope in the pressure, where 1 Å³ is 6.24 meV/GPa. It's the crystal's change of volume at a fixed number of sites. An atom's listed neighbours are only its nearest, and may leave out bonds that are over about a tenth longer. Under biaxial strain the crystal is a film on the named plane with a free face, and under uniaxial stress a bar along the named direction with free sides, both by linear elasticity.", "notes": [], "host_crystal": {"space_group": "Pm-3m", "a_b_c_Å": {"PBEsol": [4.071, 4.071, 4.071], "r²SCAN": [4.086, 4.086, 4.086], "RPBE": [4.138, 4.138, 4.138]}, "volume_per_atom_Å3": {"PBEsol": 16.87, "r²SCAN": 17.06, "RPBE": 17.71}, "bulk_modulus_GPa": {"PBEsol": 92, "r²SCAN": 94, "RPBE": 83}, "elastic_constants_in_PBEsol_GPa": {"C11": 192, "C12": 42, "C44": 78}}, "structure_in_PBEsol": {"point_group_within_0.04_Å": "m-3m", "in_words": "One Ga has 12 Al at 2.85 Å, and lies on a site of Sc, which in the perfect crystal has 12 neighbours at a mean 2.88 Å.", "nearest_atoms_Å": ["Ga 0.00 0.00 0.00", "Al 0.00 2.02 2.02", "Al 2.02 0.00 2.02", "Al 2.02 2.02 0.00", "Al 0.00 -2.02 -2.02", "Al -2.02 -2.02 0.00", "Al 0.00 2.02 -2.02", "Al 2.02 0.00 -2.02", "Al -2.02 0.00 2.02", "Al -2.02 2.02 0.00", "Al -2.02 0.00 -2.02", "Al 0.00 -2.02 2.02", "Al 2.02 -2.02 0.00"]}, "Bader_charges_and_volumes_in_PBEsol": "Ga -0.47 e and 18.5 Å³; the perfect host's Al -0.36 e and 18.4 Å³; the perfect host's Sc +1.09 e and 12.2 Å³", "elastic_dipole_eV": {"PBEsol": [1.3, 1.3, 1.3, 0.0, 0.0, 0.0], "r²SCAN": [0.7, 0.7, 0.7, 0.0, 0.0, 0.0], "RPBE": [1.3, 1.3, 1.3, 0.0, 0.0, 0.0]}, "relaxation_volume_Å3": {"PBEsol": 2.4, "r²SCAN": 1.2, "RPBE": 2.5}, "slopes_of_the_formation_energy": {"meV_per_%_of_biaxial_strain": {"(0 0 1)": {"PBEsol": -21, "r²SCAN": -11, "RPBE": -20}}, "meV_per_%_of_strain_under_uniaxial_stress": {"[1 0 0]": {"PBEsol": -9, "r²SCAN": -5, "RPBE": -8}}}, "agreement_of_the_methods": "Each of the defect's volumes and slopes has 3 methods. Of the 3 that aren't close to zero, they agree on every sign, and their range is a median 47% of the largest size. With PBEsol in VASP at 600 eV, on the same lattice, elastic constants and k-points, the relaxation volume of the defect is 2.4 Å³ against 2.4, which differs by 0% of the host's volume per atom. Its dipole's components change by up to 0.0 eV and its principal values by 0.0, of at most 1.3.", "series_in_PBEsol": {"hydrostatic_pressure": {"volume_change_%": [-1.5, 0.0, 1.5], "pressure_GPa": [1.42, 0.0, -1.33], "defect": {"change_in_formation_energy_meV": [20, 0, -21], "mean_distance_from_Ga_to_its_12_nearest_Al_Å": [2.837, 2.852, 2.866]}}, "biaxial_strain_on_(0 0 1)": {"strain_%": [-2.0, -1.0, 0.0, 1.0, 2.0], "stress_GPa": [-4.75, -2.26, 0.0, 2.05, 3.88], "volume_change_per_unit_strain": 1.56, "defect": {"change_in_formation_energy_meV": [28, 18, 0, -24, -52], "mean_distance_from_Ga_to_its_12_nearest_Al_Å": [2.822, 2.837, 2.852, 2.866, 2.881]}}, "uniaxial_stress_along_[1 0 0]": {"strain_%": [-1.0, 0.0, 1.0], "stress_GPa": [-1.79, 0.0, 1.74], "volume_change_per_unit_strain": 0.64, "defect": {"change_in_formation_energy_meV": [7, 0, -10], "mean_distance_from_Ga_to_its_12_nearest_Al_Å": [2.846, 2.852, 2.858]}}}, "run_times": ["PBEsol relaxation, in our DFT code (108 atoms): 35 s on 32 vCPUs (Intel Xeon).", "PBEsol relaxation and search for lower states of the perfect supercell, in our DFT code (108 atoms): 32 s on 32 vCPUs (AMD EPYC).", "PBEsol relaxation and search for lower states, in our DFT code (108 atoms): 127 s on 32 vCPUs (AMD EPYC).", "PBEsol relaxations and searches for lower states under strain of the perfect supercell, in our DFT code, 3 runs (108 atoms): 64 to 221 s each on 32 vCPUs (AMD EPYC).", "PBEsol relaxations and searches for lower states under strain, in our DFT code, 3 runs (108 atoms): 217 to 576 s each on 32 vCPUs (AMD EPYC, Intel Xeon).", "r²SCAN relaxation and search for lower states of the perfect supercell, in our DFT code (108 atoms): 53 s on 32 vCPUs (AMD EPYC).", "r²SCAN relaxation and search for lower states, in our DFT code (108 atoms): 307 s on 32 vCPUs (Intel Xeon).", "RPBE relaxation and search for lower states of the perfect supercell, in our DFT code (108 atoms): 46 s on 32 vCPUs (AMD EPYC).", "RPBE relaxation and search for lower states, in our DFT code (108 atoms): 83 s on 32 vCPUs (AMD EPYC)."]}